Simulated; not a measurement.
{"formula": "Cs2CuBr4", "space_group": "Pnma", "property": "electric field gradients and quadrupole couplings", "method": {"name": "r²SCAN+U+rVV10 (U = 3 eV on Cu)", "program": "dft", "known_error": "In our tests on 74 crystals, none a known magnet or with a U, 83 quadrupole couplings lay typically 10% from the measured ones, but small ones can be far off, and in four salts with nearly degenerate d orbitals Fe's Mössbauer splittings were mostly 1.6 to 3 times too large."}, "notes": ["The gradients are for atoms at rest. Vzz is the tensor's principal value of largest size. A coupling is the size of eQVzz/h, for the isotope's tabulated quadrupole moment Q (Stone, IAEA, INDC(NDS)-0833, 2021). A site's number counts its element's sites in the structure's order.", "The gradients are those of the magnetic state, whose order, uneven filling of the orbitals or slight distortion can give a site a gradient or an asymmetry that the structure's symmetry forbids. Where it makes a site's atoms differ, the largest is given. An NQR line leaves out the hyperfine field of that order, which would split it.", "The remaining notes are on the crystal's structure and ground state.", "In our tests on five chlorides and bromides, the gap in r²SCAN with a U was up to 1.5 eV too narrow.", "r²SCAN+U+rVV10 can choose the wrong magnetic order, or give one to a crystal that really has none."], "caution": "The crystal's structure or ground state is in some doubt; see the notes after the results.", "structure": {"cell": {"a": 10.092, "b": 7.851, "c": 12.76}, "sites": [["Cs", "4c", 0.0067, 0.25, 0.1657], ["Cs", "4c", 0.1265, 0.25, 0.6076], ["Cu", "4c", 0.2299, 0.25, 0.9196], ["Br", "4c", -0.0026, 0.25, 0.8799], ["Br", "4c", 0.3474, 0.25, 0.0817], ["Br", "8d", 0.2028, 0.0183, 0.3552]], "relaxed_in": "r²SCAN+U+rVV10 (U = 3 eV on Cu)", "starting_structure": "a measured one from the Crystallography Open Database"}, "values": {"sites": {"Cs1": {"Vzz_1e21_V_per_m2": -4.31, "asymmetry": 0.34, "isotope": "133Cs", "quadrupole_coupling_size_MHz": 0.357, "highest_NQR_line_MHz": 0.076}, "Cs2": {"Vzz_1e21_V_per_m2": -2.34, "asymmetry": 0.13, "isotope": "133Cs", "quadrupole_coupling_size_MHz": 0.194, "highest_NQR_line_MHz": 0.041}, "Cu": {"Vzz_1e21_V_per_m2": -14.1, "asymmetry": 0.14, "Vzz_axis": "at 63° to its shortest bond (to Br)", "isotope": "63Cu", "quadrupole_coupling_size_MHz": 75.0, "highest_NQR_line_MHz": 37.6}, "Br1": {"Vzz_1e21_V_per_m2": 24.4, "asymmetry": 0.21, "isotope": "79Br", "quadrupole_coupling_size_MHz": 182, "highest_NQR_line_MHz": 91.9}, "Br2": {"Vzz_1e21_V_per_m2": 26.5, "asymmetry": 0.18, "isotope": "79Br", "quadrupole_coupling_size_MHz": 198, "highest_NQR_line_MHz": 99.6}, "Br3": {"Vzz_1e21_V_per_m2": 25.3, "asymmetry": 0.22, "isotope": "79Br", "quadrupole_coupling_size_MHz": 189, "highest_NQR_line_MHz": 95.1}}}, "ground_state": {"method": "r²SCAN+U+rVV10", "program": "dft", "energy_above_hull_meV_per_atom": 5, "magnetic_order": "antiferromagnetic"}, "notes_on_the_results": {"notes": ["Among the atoms of Cu, Vzz lies along 2 different directions.", "By Löwdin's projections, Cu's d orbitals hold 9.50 electrons, and dxy + dx²−y² − (dxz + dyz)/2 − dz² is −0.46, with z along the axis of Vzz. These counts move charge from anions to cations, so they compare only between sites with like neighbours, and to about 0.03 electron. A positive imbalance makes Vzz more positive, but uneven p orbitals, which aren't counted, often outweigh it.", "The remaining notes are on the crystal's structure and ground state.", "The electrons with a U may settle in several states, and this is the lowest that a search found in this cell."]}, "run_times": {"this_property": ["r²SCAN+U+rVV10 single point with electric field gradients (56 atoms, 24 k-points, spin-polarised): 13 min on 16 vCPUs (AMD EPYC).", "r²SCAN+U+rVV10 single point (56 atoms, 24 k-points, spin-polarised): 15 min on 16 vCPUs (AMD EPYC).", "Together these used 7.4 vCPU-hours."]}}